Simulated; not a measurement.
{"formula": "LiTa4O8", "space_group": "Cm", "property": "electric field gradients and quadrupole couplings", "method": {"name": "r²SCAN", "program": "dft", "known_error": "In our tests on 74 crystals, 83 quadrupole couplings of various elements lay typically 10% from the measured ones, and within 25% four times in five, though small ones can be far off."}, "notes": ["The gradients are for atoms at rest. Vzz is the tensor's principal value of largest size. A coupling is the size of eQVzz/h, for the isotope's tabulated quadrupole moment Q (Stone, IAEA, INDC(NDS)-0833, 2021). A site's number counts its element's sites in the structure's order.", "Spin–orbit coupling is left out, which can move the gradients at and beside Ta. In our tests it moved some heavy elements' by next to nothing, and Bi's in Bi₂Se₃ by over half."], "caution": "The crystal's structure or ground state is in some doubt; see the notes after the results.", "structure": {"cell": {"a": 9.602, "b": 10.174, "c": 9.582, "beta": 95.62}, "sites": [["Li", "2a", 0, 0, 0], ["Li", "2a", 0.2562, 0, 0.1681], ["Li", "2a", 0.6088, 0, 0.5346], ["Ta", "2a", 0.0241, 0, 0.4812], ["Ta", "2a", 0.2314, 0, 0.6887], ["Ta", "2a", 0.5275, 0, -0.0173], ["Ta", "2a", 0.7293, 0, 0.1859], ["Ta", "4b", 0.0074, 0.2166, 0.7052], ["Ta", "4b", 0.0165, 0.2796, 0.1986], ["Ta", "4b", 0.2402, 0.2799, 0.971], ["Ta", "4b", 0.2491, 0.2159, 0.4652], ["O", "4b", 0.0815, 0.3617, 0.8501], ["O", "4b", 0.084, 0.1359, 0.3501], ["O", "4b", 0.1268, 0.3137, 0.5834], ["O", "4b", 0.1283, 0.1634, 0.0849], ["O", "4b", 0.1733, 0.3642, 0.3222], ["O", "4b", 0.1725, 0.136, 0.8195], ["O", "4b", 0.3657, 0.366, 0.1261], ["O", "4b", 0.3633, 0.1363, 0.6312], ["O", "4b", 0.3767, 0.1646, 0.3295], ["O", "4b", 0.3802, 0.3344, 0.841], ["O", "4b", 0.391, 0.1337, 0.0443], ["O", "4b", 0.393, 0.3629, 0.5382]], "relaxed_in": "r²SCAN", "starting_structure": "a guess, made by putting other elements into another crystal's structure, and relaxing or resizing it with learned potentials"}, "values": {"sites": {"Li1": {"Vzz_1e21_V_per_m2": -0.12, "asymmetry": 0.73, "Vzz_axis": "along b", "isotope": "7Li", "quadrupole_coupling_size_MHz": 0.116, "highest_NQR_line_MHz": 0.063}, "Li2": {"Vzz_1e21_V_per_m2": -0.12, "asymmetry": 0.67, "Vzz_axis": "along b", "isotope": "7Li", "quadrupole_coupling_size_MHz": 0.118, "highest_NQR_line_MHz": 0.063}, "Li3": {"Vzz_1e21_V_per_m2": -0.38, "asymmetry": 0.25, "Vzz_axis": "along b", "isotope": "7Li", "quadrupole_coupling_size_MHz": 0.372, "highest_NQR_line_MHz": 0.188}, "Ta1": {"Vzz_1e21_V_per_m2": 36.5, "asymmetry": 0.37, "isotope": "181Ta", "quadrupole_coupling_size_MHz": 2795, "highest_NQR_line_MHz": 591}, "Ta2": {"Vzz_1e21_V_per_m2": 36.6, "asymmetry": 0.36, "isotope": "181Ta", "quadrupole_coupling_size_MHz": 2802, "highest_NQR_line_MHz": 592}, "Ta3": {"Vzz_1e21_V_per_m2": 33.3, "asymmetry": 0.47, "isotope": "181Ta", "quadrupole_coupling_size_MHz": 2554, "highest_NQR_line_MHz": 535}, "Ta4": {"Vzz_1e21_V_per_m2": 31.3, "asymmetry": 0.43, "isotope": "181Ta", "quadrupole_coupling_size_MHz": 2399, "highest_NQR_line_MHz": 504}, "Ta5": {"Vzz_1e21_V_per_m2": 31.9, "asymmetry": 0.66, "isotope": "181Ta", "quadrupole_coupling_size_MHz": 2442, "highest_NQR_line_MHz": 500}, "Ta6": {"Vzz_1e21_V_per_m2": 20.1, "asymmetry": 0.64, "isotope": "181Ta", "quadrupole_coupling_size_MHz": 1541, "highest_NQR_line_MHz": 316}, "Ta7": {"Vzz_1e21_V_per_m2": 21.4, "asymmetry": 0.62, "isotope": "181Ta", "quadrupole_coupling_size_MHz": 1638, "highest_NQR_line_MHz": 336}, "Ta8": {"Vzz_1e21_V_per_m2": 32.0, "asymmetry": 0.63, "isotope": "181Ta", "quadrupole_coupling_size_MHz": 2454, "highest_NQR_line_MHz": 504}, "O1": {"Vzz_1e21_V_per_m2": -3.99, "asymmetry": 0.44, "isotope": "17O", "quadrupole_coupling_size_MHz": 2.47, "highest_NQR_line_MHz": 0.715}, "O2": {"Vzz_1e21_V_per_m2": -3.66, "asymmetry": 0.29, "isotope": "17O", "quadrupole_coupling_size_MHz": 2.26, "highest_NQR_line_MHz": 0.668}, "O3": {"Vzz_1e21_V_per_m2": 2.08, "asymmetry": 0.33, "isotope": "17O", "quadrupole_coupling_size_MHz": 1.29, "highest_NQR_line_MHz": 0.378}, "O4": {"Vzz_1e21_V_per_m2": 1.41, "asymmetry": 0.15, "isotope": "17O", "quadrupole_coupling_size_MHz": 0.873, "highest_NQR_line_MHz": 0.261}, "O5": {"Vzz_1e21_V_per_m2": -3.76, "asymmetry": 0.47, "isotope": "17O", "quadrupole_coupling_size_MHz": 2.33, "highest_NQR_line_MHz": 0.671}, "O6": {"Vzz_1e21_V_per_m2": -3.5, "asymmetry": 0.32, "isotope": "17O", "quadrupole_coupling_size_MHz": 2.17, "highest_NQR_line_MHz": 0.638}, "O7": {"Vzz_1e21_V_per_m2": -3.85, "asymmetry": 0.46, "isotope": "17O", "quadrupole_coupling_size_MHz": 2.38, "highest_NQR_line_MHz": 0.689}, "O8": {"Vzz_1e21_V_per_m2": -3.56, "asymmetry": 0.36, "isotope": "17O", "quadrupole_coupling_size_MHz": 2.2, "highest_NQR_line_MHz": 0.645}, "O9": {"Vzz_1e21_V_per_m2": -1.74, "asymmetry": 0.46, "isotope": "17O", "quadrupole_coupling_size_MHz": 1.08, "highest_NQR_line_MHz": 0.31}, "O10": {"Vzz_1e21_V_per_m2": -1.88, "asymmetry": 0.42, "isotope": "17O", "quadrupole_coupling_size_MHz": 1.17, "highest_NQR_line_MHz": 0.339}, "O11": {"Vzz_1e21_V_per_m2": -3.88, "asymmetry": 0.42, "isotope": "17O", "quadrupole_coupling_size_MHz": 2.4, "highest_NQR_line_MHz": 0.699}, "O12": {"Vzz_1e21_V_per_m2": -3.81, "asymmetry": 0.33, "isotope": "17O", "quadrupole_coupling_size_MHz": 2.36, "highest_NQR_line_MHz": 0.693}}}, "ground_state": {"method": "r²SCAN", "program": "dft", "energy_above_hull_meV_per_atom": 0, "magnetic_order": "none"}, "notes_on_the_results": {"notes": ["At Ta1, Ta2, Ta3, Ta4, Ta5, Ta6, Ta7, Ta8, O1, O2, O3, O4, O5, O6, O7, O8, O9, O10, O11 and O12, a coarser mesh of k-points may change the gradient by up to a quarter, or by 0.04 × 10²¹ V/m² where it is small.", "The remaining notes are on the crystal's structure and ground state.", "The crystal's relaxation moved far from the starting structure.", "The ground state's Fermi level lies about 0.7 eV above a gap of about 1.1 eV, with 3 electrons between them for every 39 atoms."]}, "run_times": {"this_property": ["r²SCAN single point with electric field gradients, 2 runs (39 atoms): 49 s (147 k-points) and 74 s (240 k-points) on 16 vCPUs (AMD EPYC)."]}}